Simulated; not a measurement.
{"formula": "Li2ZnSiO4", "space_group": "P2_1/c", "property": "electric field gradients and quadrupole couplings", "method": {"name": "r²SCAN", "program": "dft", "known_error": "In our tests on 74 crystals, 83 quadrupole couplings of various elements lay typically 10% from the measured ones, and within 25% four times in five, though small ones can be far off."}, "notes": ["The gradients are for atoms at rest. Vzz is the tensor's principal value of largest size. A coupling is the size of eQVzz/h, for the isotope's tabulated quadrupole moment Q (Stone, IAEA, INDC(NDS)-0833, 2021). A site's number counts its element's sites in the structure's order.", "The remaining notes are on the crystal's structure and ground state.", "A real form can lie above another if it is made at high pressure or temperature. DFT can also misrank two forms, as r²SCAN puts rutile above anatase, and hcp Co above bcc.", "The gap in r²SCAN is typically 20 to 30% too narrow, by our tests."], "caution": "Some of these results are doubtful; see the notes after them.", "values": {"sites": {"Li1": {"Vzz_1e21_V_per_m2": 0.123, "asymmetry": 0.83, "isotope": "7Li", "quadrupole_coupling_size_MHz": 0.119, "highest_NQR_line_MHz": 0.066}, "Li2": {"Vzz_1e21_V_per_m2": -0.069, "asymmetry": 0.83, "isotope": "7Li", "quadrupole_coupling_size_MHz": 0.067, "highest_NQR_line_MHz": 0.037}, "Zn": {"Vzz_1e21_V_per_m2": 3.08, "asymmetry": 0.65, "Vzz_axis": "at 78° to its shortest bond (to O)", "isotope": "67Zn", "quadrupole_coupling_size_MHz": 9.09, "highest_NQR_line_MHz": 2.55}, "Si": {"Vzz_1e21_V_per_m2": -0.34, "asymmetry": 0.27}, "O1": {"Vzz_1e21_V_per_m2": 5.41, "asymmetry": 0.65, "isotope": "17O", "quadrupole_coupling_size_MHz": 3.35, "highest_NQR_line_MHz": 0.94}, "O2": {"Vzz_1e21_V_per_m2": 5.34, "asymmetry": 0.69, "isotope": "17O", "quadrupole_coupling_size_MHz": 3.31, "highest_NQR_line_MHz": 0.921}, "O3": {"Vzz_1e21_V_per_m2": 4.54, "asymmetry": 0.93, "isotope": "17O", "quadrupole_coupling_size_MHz": 2.81, "highest_NQR_line_MHz": 0.752}, "O4": {"Vzz_1e21_V_per_m2": 5.62, "asymmetry": 0.48, "isotope": "17O", "quadrupole_coupling_size_MHz": 3.48, "highest_NQR_line_MHz": 1.0}}}, "structure": {"cell": {"a": 5.023, "b": 10.603, "c": 7.97, "beta": 128.45}, "sites": [["Li", "4e", 0.0388, 0.0761, 0.2405], ["Li", "4e", 0.1843, 0.1634, 0.9944], ["Zn", "4e", 0.3099, 0.665, 0.0003], ["Si", "4e", 0.4345, 0.0874, 0.7471], ["O", "4e", 0.1075, 0.0893, 0.7466], ["O", "4e", 0.2443, 0.6604, 0.5388], ["O", "4e", 0.3252, 0.16, 0.5309], ["O", "4e", 0.4489, 0.0574, 0.2453]], "relaxed_in": "r²SCAN", "starting_structure": "a calculated one from the Materials Project"}, "ground_state": {"method": "r²SCAN", "program": "dft", "energy_above_hull_meV_per_atom": 6, "magnetic_order": "none"}, "notes_on_the_results": {"notes": ["Where the asymmetry is near 1, Vzz's sign and axis say little.", "The remaining notes are on the crystal's structure and ground state.", "The crystal lies 6 meV per atom above another structure of this formula, one from OQMD in space group Pc."]}, "run_times": {"this_property": ["r²SCAN single point with electric field gradients (32 atoms, 120 k-points): 12 s on 16 vCPUs (AMD EPYC)."]}}